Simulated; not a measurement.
{"formula": "ZrNbAl6", "space_group": "P4/mmm", "property": "orbital make-up of the electronic states", "method": {"name": "r²SCAN, with Löwdin's projections of the states", "program": "our DFT code", "known_error": "In our tests on 61 crystals, our DFT code and VASP agreed within 0.05 eV on a centre and 1 point on a share nine times in ten, but another choice of orbitals often changes a share by 10 to 60% of itself, and typically moves a centre by 0.1 eV, or by 0.3 for an early metal's d and 0.7 for a metal's p."}, "notes": ["Our DFT code projects the states on free atoms' orbitals, made orthogonal by Löwdin's method, and our own script averages over energy, so counts and shares are approximate.", "A shell's centre is the mean energy of the middle 80% of its filled states, over all its element's atoms, and its marks are the means around their 10% and 90% points. Its count includes its share of the bonds, so a formally empty shell has one too.", "Energies are from the Fermi level, and states are counted down to −17 eV. A shell may have gaps between its marks, so its centre is a mean and needn't be a level. Weight in a distant band can pull a mark far out, and the centre too.", "Densities of states are of both spins, and are converged to about 5%, except beside narrow peaks and in dips. Those at the Fermi level are averaged over about 0.1 eV, so beside a steep edge they take in its tail.", "The rest of the states lies in shells that aren't named, such as most elements' outer s, or in no orbital, as between the atoms. Most metals' empty p shells aren't projected on, so their neighbours' counts and shares take in part of that weight."], "values": {"filled_shells": {"Zr 4d": {"electrons_per_atom": 3.5, "centre_eV": -1.93, "lower_mark_eV": -5.2, "upper_mark_eV": -0.5}, "Nb 4d": {"electrons_per_atom": 4.7, "centre_eV": -2.15, "lower_mark_eV": -5.2, "upper_mark_eV": -0.6}, "Al 3p": {"electrons_per_atom": 2.1, "centre_eV": -3.48, "lower_mark_eV": -7.5, "upper_mark_eV": -1.0}}, "states_at_the_fermi_level_per_eV_per_atom": 0.22, "mean_states_per_eV_per_atom_in_ranges_from_the_fermi_level": {"−1.5 to 0 eV": 0.53, "−0.3 to 0 eV": 0.24, "0 to 0.3 eV": 0.21, "0 to 1.5 eV": 0.26}, "shares_at_the_fermi_level_percent": {"Nb 4d": 37, "Zr 4d": 31, "Al 3p": 26, "the rest": 6}, "states_at_the_fermi_level_per_eV_per_atom_of_its_element": {"Zr 4d": 0.55, "Nb 4d": 0.65, "Al 3p": 0.076}}, "structure": {"cell": {"a": 3.883, "c": 8.804}, "sites": [["Zr", "1a", 0, 0, 0], ["Nb", "1d", 0.5, 0.5, 0.5], ["Al", "1b", 0, 0, 0.5], ["Al", "1c", 0.5, 0.5, 0], ["Al", "4i", 0, 0.5, 0.2562]], "relaxed_in": "r²SCAN", "starting_structure": "a calculated one from the Materials Project"}, "ground_state": {"method": "r²SCAN", "program": "our DFT code", "energy_above_hull_meV_per_atom": 22, "magnetic_order": "none"}, "notes_on_the_results": {"notes": ["Within 1.5 eV of the Fermi level the density of states, per eV and atom and averaged over about 0.1 eV, is highest (0.82) at −1.40 eV. It stays above half of that from −2.98 to −0.58 eV, which reaches beyond those 1.5 eV. Within 1.5 eV of the Fermi level it is lowest (0.11) at +0.70 eV."]}, "run_times": {"this_property": ["Our DFT code, r²SCAN single point with density of states (8 atoms, 324 k-points, 2,312-point k-mesh for the density of states): 7 s on 16 vCPUs (AMD EPYC)."]}}